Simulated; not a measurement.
{"material": "CrGe on ZnO(000-1)", "family": "contacts to zinc oxide and gallium oxide", "design": {"semiconductor": "ZnO", "face": "(000-1)", "contact": "CrGe"}, "method": "Our DFT code. The contact is strained by up to 7% to fit the semiconductor's face, in up to eight orientations. For each, the learned potential PET-MAD searches where the two crystals end and how their outer atoms lie. Cells are ranked by its interface energy plus its energy for straining 1 nm of the contact. The lowest four, of those within 0.4 J/m² of the lowest, are relaxed in r²SCAN with PAW at 480 eV. Each alternates semiconductor and contact, with no vacuum and two interfaces, which are searched separately. Unless the face is polar, its barrier is the mean of the two. The electrostatic potential in the semiconductor's middle places the bulk's HSE06 band edges against r²SCAN's Fermi level, and the result is the mean over the cells. A cell's k-mesh is shifted to leave out the zone's centre and its other high-symmetry points, so that r²SCAN's narrow gap holds the Fermi level back less. VASP supplied the edges' small steps from the k-mesh to the true extrema, and the valence edge's rise by spin–orbit coupling.", "check_against_measurements": {"summary": "This method failed its comparison with measurements on such contacts. Against published electron barriers of 28 contacts on ZnO and β-Ga₂O₃, it was 0.57 eV off (root mean square), and 0.28 eV too low on average. The difference between two contacts was 0.75 eV off, which is worse than the 0.25 eV of predicting none, as it makes barriers vary with the metal far more than measured ones do. Compounds and interface energies are unchecked. That comparison came before the search was made to favour stoichiometric faces, and a rerun of most of its cases was still worse than predicting none. The calculated gaps of ZnO and β-Ga₂O₃ are only 2.50 and 4.19 eV, against a measured 3.35 (as quoted in Allen's thesis, University of Canterbury, 2008) and 4.88 (as quoted by Mock et al., Physical Review B 96, 245205, 2017), so hole barriers are probably too low. So these values are this method's, and aren't known to be a real contact's.", "properties": {}}, "no_result": "1 of its 1 cells gave no result, as their electrons didn't reach self-consistency, their distances or energies were impossible, or their runs were lost.", "run_times": ["structure search with the learned potential PET-MAD (110 atoms): 559 s on 16 vCPUs (AMD EPYC).", "r²SCAN relaxation in our DFT code (110 atoms): 4,544 s on 16 vCPUs (Intel Xeon).", "a step, with no result: 28,652 s on 16 vCPUs (Intel Xeon)."]}